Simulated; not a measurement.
{"formula": "SbAsTe3", "space_group": "C2/m", "property": "dielectric response", "method": {"name": "r²SCAN perturbation theory for the field, and r²SCAN+rVV10 finite displacements for the vibrations, at 0 K", "program": "dft", "known_error": "In our tests against measurements, in r²SCAN, electronic permittivities of main-group and closed-shell compounds were typically 4% too high (65 crystals), and static ones over 40 were from 6 to 130% too high, the largest worst (8, mostly measured at room temperature)."}, "notes": ["The indices and the reflectance, at normal incidence, hold well below the gap and above the vibrations, and the polarisability is by Clausius and Mossotti's relation. A single permittivity is a mean over directions, and the single index and the reflectance follow from the mean electronic permittivity. The principal indices are listed lowest first, and the birefringence is their spread.", "Tensors have x along a and y in the plane of a and b, and a Born tensor is that of the atom at its site's listed position, with a row for each direction of the field. An element's sites are numbered in the structure's order.", "The listed frequencies are harmonic, at Γ and transverse, with each degenerate set given once. Stability away from Γ wasn't calculated.", "The remaining notes are on the crystal's structure and ground state.", "The ground state's two gaps alone don't show whether spin–orbit coupling has inverted the bands.", "Without spin–orbit coupling, a narrow gap in r²SCAN+rVV10 of a compound of Sb, Te, Hg or Tl can be too wide as well as too narrow.", "With spin–orbit coupling a gap in r²SCAN+rVV10 is usually too narrow, unless the bands are inverted, so it needn't be nearer the real one than the gap without."], "caution": "Some of these results are doubtful; see the notes after them.", "structure": {"cell": {"a": 14.746, "b": 4.151, "c": 10.344, "beta": 96.66}, "sites": [["Sb", "4i", 0.1984, 0, 0.1413], ["As", "4i", 0.3795, 0, 0.5556], ["Te", "4i", 0.0323, 0, 0.3021], ["Te", "4i", 0.2201, 0, 0.6518], ["Te", "4i", 0.381, 0, 0.0456]], "relaxed_in": "r²SCAN+rVV10", "starting_structure": "a calculated one, made by putting other elements into a structure from the Materials Project or the Crystallography Open Database and relaxing it with the learned potential PET-OMat"}, "values": {"static_permittivity": 99.6, "electronic_permittivity": 33.8, "ionic_permittivity": 65.8, "refractive_index": 5.81, "principal_refractive_indices": [4.547, 6.004, 6.681], "birefringence": 2.134, "reflectance_below_the_gap": 0.499, "electronic_polarisability_Å3_per_formula_unit": 34.4, "static_permittivity_tensor": [[26.4, 0, -7.0], [0, 147, 0], [-7.0, 0, 126]], "electronic_permittivity_tensor": [[20.8, 0, 1.6], [0, 44.6, 0], [1.6, 0, 35.9]], "born_charges_e": [{"site": "Sb", "mean": 6.46, "tensor": [[3.44, 0, -0.88], [0, 8.17, 0], [-2.69, 0, 7.79]]}, {"site": "As", "mean": 4.29, "tensor": [[0.79, 0, 0.33], [0, 8.01, 0], [2.21, 0, 4.09]]}, {"site": "Te1", "mean": -3.31, "tensor": [[-2.3, 0, 1.39], [0, -5.04, 0], [1.87, 0, -2.58]]}, {"site": "Te2", "mean": -3.61, "tensor": [[-0.06, 0, -1.03], [0, -5.88, 0], [-2.31, 0, -4.91]]}, {"site": "Te3", "mean": -3.84, "tensor": [[-1.87, 0, 0.19], [0, -5.26, 0], [0.92, 0, -4.39]]}], "infrared_active_frequencies_cm-1": [37, 53, 71, 81, 84, 98, 98, 118, 120, 163, 173, 191], "permittivity_that_each_adds": [14.1, 2.06, 3.85, 30.4, 12.1, 1.39, 0.62, 0.15, 0.41, 0.45, 0.35, 0.02], "other_optical_frequencies_cm-1": [40, 45, 47, 55, 64, 83, 91, 95, 103, 109, 116, 118, 157, 167, 193], "highest_polar_longitudinal_frequency_cm-1": 191}, "ground_state": {"method": "r²SCAN+rVV10", "program": "dft", "energy_above_hull_meV_per_atom": 16, "magnetic_order": "none"}, "notes_on_the_results": {"notes": ["The least direct gap is only 0.43 eV in r²SCAN, whose gaps are usually too narrow, so the electronic permittivity and the figures that follow from it may be too large. In our tests r²SCAN's ε∞ was 7% above measurement in GaAs, but 29% in Cu₂O, whose band edge has d states.", "Of the 65.8 that the ions add to the mean permittivity, 30.4 comes from the vibration at 81 cm⁻¹ (kinetic energy 41% Sb, 38% Te and 21% As), 14.1 from that at 37 cm⁻¹ (63% Te, 19% As and 18% Sb) and 12.1 from that at 84 cm⁻¹ (68% Te, 18% As and 14% Sb). The polar vibrations' mean frequency, weighted by what each adds and taken over inverse squares, is 60 cm⁻¹.", "The lowest optical vibration's kinetic energy is 63% Te, 19% As and 18% Sb, and the highest one's 67% As and 29% Te.", "Spin–orbit coupling may invert the bands, and these values, which leave it out, could then be far off.", "With so narrow a gap the electronic permittivity can be far off.", "The structure's symmetry forbids piezoelectricity.", "The remaining notes are on the crystal's structure and ground state.", "Another structure of this formula, one from Alexandria in space group Pnma, lies 6 meV per atom below the crystal."]}, "run_times": {"this_property": ["r²SCAN+rVV10 finite-difference Γ-point phonons with their ground state (10 atoms, 120 k-points): 3.9 min on 16 vCPUs (Intel Xeon).", "r²SCAN DFPT permittivity and Born charges with their ground state (10 atoms, 120 k-points, further k-points of its own for the field's response): 16 min on 4 vCPUs (AMD EPYC).", "Together these used 2.1 vCPU-hours."]}}